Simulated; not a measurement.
{"formula": "CaSn2Te3", "space_group": "Immm", "property": "lattice thermal conductivity", "of": {"temperature_K": 300}, "method": {"name": "the phonons' Boltzmann equation with three-phonon, four-phonon and isotope scattering, and wave-like tunnelling between branches, on forces from r²SCAN+rVV10", "program": "The DFT code, phono3py 4.13 and FourPhonon 1.3, with our own scripts for the force constants", "known_error": "In our test of r²SCAN near 300 K on 7 crystals with such strongly damped phonons, it was typically a factor of 1.4 from the measured value, and mostly too low."}, "notes": ["The crystal is taken as perfectly ordered, and any mixing of its elements on one kind of site, as in a solid solution, would usually lower the conductivity, and greatly if their masses differ widely.", "The conductivity is a mean over directions, for the perfect lattice as it is at 0 K, whether or not that survives to this temperature.", "The force constants were fitted to the forces in 156 randomly displaced supercells, with Born charges found by perturbation theory with r²SCAN.", "The strongest bonds set the cubic forces' share, which says little of a loosely held atom.", "The carriers' medians are weighted by the heat that each mode carries, and that of the free path needn't be the product of the other two. These medians follow whichever modes still carry the heat, so more scattering can raise them.", "The carriers' speed along a direction is only its part that way, and the figures that name no direction are of the mean.", "Branches are counted from the lowest at each wavevector.", "The phonons' mesh has 2,210 wavevectors, and a listed mode's share of the heat is that of all its equivalent wavevectors together. The modes nearest Γ also stand for the longer waves that the mesh misses, so their shares, and those of the lowest frequencies, depend on the mesh. The four-phonon rates are sampled at random, so the lifetime and share of a mode that is scattered mostly that way can be far off.", "Tunnelling between branches is in the conductivity, and is left out of the shares of the heat and of the medians.", "An element's sites are numbered in the order in which the structure lists them.", "Wavevectors q are in the reciprocal axes of the conventional cell.", "The values leave out spin–orbit coupling.", "The remaining notes are on the crystal's structure and ground state.", "Without spin–orbit coupling, a narrow gap in r²SCAN+rVV10 of a compound of Sb, Te, Hg or Tl can be too wide as well as too narrow.", "With spin–orbit coupling a gap in r²SCAN+rVV10 is usually too narrow, so it needn't be nearer the real one than the gap without."], "caution": "Some of these results are doubtful; see the notes after them.", "values": {"conductivity_W_per_m_K": 1.6, "conductivity_by_axis_W_per_m_K": {"a": 1.3, "b": 2.3, "c": 1.1}, "isotopically_pure_conductivity_W_per_m_K": 1.6, "conductivity_in_100_nm_grains_W_per_m_K": 1.4, "conductivity_by_axis_within_one_100_nm_grain_W_per_m_K": {"a": 1.2, "b": 2.0, "c": 0.96}, "frequency_below_which_heat_is_carried_in_100_nm_grains_cm-1": {"50%": 57, "90%": 93}, "percent_of_heat_by_the_lowest_three_branches_in_100_nm_grains": 45, "lattice_thermal_diffusivity_mm2_per_s": 1.2, "isochoric_heat_capacity_MJ_per_m3_K": 1.27, "heat_carriers": {"median_free_path_nm": 4.7, "median_speed_km_per_s": 1.5, "median_lifetime_ps": 2.7, "percent_of_heat_capacity_that_carries_half_the_heat": 6.6}, "heat_carriers_along_the_best_direction": {"median_speed_km_per_s": 1.4, "median_lifetime_ps": 2.3, "percent_of_heat_capacity_that_carries_half_the_heat": 5.9}, "heat_carriers_along_the_worst_direction": {"median_speed_km_per_s": 1.3, "median_lifetime_ps": 4.5, "percent_of_heat_capacity_that_carries_half_the_heat": 1.2}, "frequency_below_which_heat_is_carried_cm-1": {"50%": 51, "90%": 91}, "percent_of_heat_by_frequency_cm-1": {"0 to 10": 5, "10 to 20": 11, "20 to 30": 12, "30 to 40": 13, "40 to 50": 9, "50 to 60": 8, "60 to 70": 10, "70 to 80": 12, "80 to 90": 10, "90 to 100": 6, "over 100": 5}, "percent_of_heat_by_branch": {"1": 26, "2": 16, "3": 9, "4": 5, "5": 4, "6": 5, "7 to 18": 35}, "modes_that_carry_the_most_heat": [{"branch": 1, "at": "q = (0, 1/13, 0)", "equivalent_wavevectors": 2, "frequency_cm-1": 6, "speed_km_per_s": 1.5, "lifetime_ps": 280, "percent_of_heat": 1.7}, {"branch": 2, "at": "q = (0, 1/13, 0)", "equivalent_wavevectors": 2, "frequency_cm-1": 6, "speed_km_per_s": 1.6, "lifetime_ps": 230, "percent_of_heat": 1.4}, {"branch": 1, "at": "q = (1/17, 1/13, 1/5)", "equivalent_wavevectors": 8, "frequency_cm-1": 12, "speed_km_per_s": 1.6, "lifetime_ps": 58, "percent_of_heat": 1.3}, {"branch": 2, "at": "q = (1/17, 0, 1/5)", "equivalent_wavevectors": 4, "frequency_cm-1": 10, "speed_km_per_s": 1.6, "lifetime_ps": 82, "percent_of_heat": 1.1}, {"branch": 1, "at": "q = (1/17, 0, 0)", "equivalent_wavevectors": 2, "frequency_cm-1": 7, "speed_km_per_s": 1.5, "lifetime_ps": 150, "percent_of_heat": 1.0}, {"branch": 1, "at": "q = (0, 0, 1/5)", "equivalent_wavevectors": 2, "frequency_cm-1": 8, "speed_km_per_s": 1.5, "lifetime_ps": 84, "percent_of_heat": 0.7}, {"branch": 1, "at": "q = (2/17, 1/13, 1/5)", "equivalent_wavevectors": 8, "frequency_cm-1": 20, "speed_km_per_s": 2.5, "lifetime_ps": 13, "percent_of_heat": 0.6}, {"branch": 1, "at": "q = (1/17, 0, 1/5)", "equivalent_wavevectors": 4, "frequency_cm-1": 10, "speed_km_per_s": 1.5, "lifetime_ps": 54, "percent_of_heat": 0.6}], "heat_capacity_weighted_anharmonic_linewidth_percent_of_frequency": 4.4, "that_linewidth_without_four_phonon_scattering_percent": 2.6, "cubic_forces_at_classical_thermal_displacements_percent_of_harmonic": 25, "four_phonon_percent_of_heat_carrying_phonons_scattering": 30, "tunnelling_percent_of_conductivity": 16}, "structure": {"cell": {"a": 4.492, "b": 6.334, "c": 13.536}, "sites": [["Ca", "2a", 0, 0, 0], ["Sn", "4i", 0, 0, 0.3339], ["Te", "2d", 0.5, 0, 0.5], ["Te", "4j", 0.5, 0, 0.1668]], "relaxed_in": "r²SCAN+rVV10", "starting_structure": "a calculated one from the Alexandria database"}, "ground_state": {"method": "r²SCAN+rVV10", "program": "dft", "energy_above_hull_meV_per_atom": 28, "magnetic_order": "none"}, "notes_on_the_results": {"notes": ["The conductivity would be 62% higher without four-phonon scattering, and 6% lower in the relaxation-time approximation. The rise without four-phonon scattering is more than those collisions' share suggests, partly since it rests on modes with little other scattering, which are sampled coarsely.", "Our own correction for the longest sound waves, which phono3py's mesh samples poorly, gives 4% of the conductivity.", "The grains' walls are taken to scatter every phonon. The conductivity in grains includes 0.24 W/(m K) of tunnelling, which was calculated again with the walls' scattering added to the modes' widths. The values by axis within one grain include tunnelling.", "Tunnelling isn't calculated again for the mean values without four-phonon scattering and with one isotope of each element, but is held at 0.24 W/(m K).", "By the fitted force constants, the lowest optical mode at Γ is 33 cm⁻¹, moving the atoms mostly along b, with 61% of its kinetic energy on Sn and 37% on Te (34% on Te2); and the lowest mode of the waves that double the cell, at the zone-boundary point q = (0, 0, 1), is 32 cm⁻¹, moving the atoms mostly along b, with 53% of its kinetic energy on Te (53% on Te2) and 47% on Sn. Under 40 cm⁻¹ the fit can be off by tens of cm⁻¹, and can hide a weak instability. A mode can be low because its atoms are heavy, so these shares needn't show which atom is held most loosely.", "At 300 K its phonons are strongly damped. Heat then also shifts their frequencies, which is left out, and can change the value by a third or more.", "A separate calculation of its harmonic spectrum, by frozen waves, found no imaginary mode at its own wavevectors."]}, "run_times": {"this_property": ["Drawing of randomly displaced supercells: 1 s on 4 vCPUs (Intel Xeon).", "r²SCAN+rVV10 single point, 158 runs: from 6 s (18 atoms, 3×3×3 k-mesh) to 24 s (24 atoms, 3×3×3 k-mesh) on 16 vCPUs (AMD EPYC), summing to 38 min.", "r²SCAN+rVV10 single point, 2 runs (18 atoms, 18 k-points): 19 to 22 s each on 4 vCPUs (AMD EPYC).", "r²SCAN DFPT permittivity and Born charges with their ground state (6 atoms, 192 k-points, 768-point k-mesh for the density and further k-points of its own for the field's response): 62 s on 16 vCPUs (AMD EPYC).", "phono3py and FourPhonon, phonon Boltzmann transport with three-phonon scattering and randomly sampled four-phonon processes, after a fit of force constants to given forces (6 atoms, 2,210 three-phonon q-points): 5.9 min on 16 vCPUs (AMD EPYC).", "Together these used 12 vCPU-hours."]}}